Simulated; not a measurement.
{"formula": "WPtCu", "space_group": "P4/nmm", "property": "electric field gradients and quadrupole couplings", "method": {"name": "r²SCAN", "program": "dft", "known_error": "In our tests on 74 crystals, 83 quadrupole couplings of various elements lay typically 10% from the measured ones, and within 25% four times in five, though small ones can be far off."}, "notes": ["Spin–orbit coupling is left out, which can move the gradients at and beside W and Pt. In our tests it moved some heavy elements' by next to nothing, and Bi's in Bi₂Se₃ by over half."], "caution": "Some of these results are doubtful; see the notes after them.", "values": {"sites": null}, "structure": {"origin_choice": 2, "cell": {"a": 2.756, "c": 11.207}, "sites": [["W", "2c", 0.25, 0.25, 0.097], ["Pt", "2c", 0.25, 0.25, 0.7329], ["Cu", "2c", 0.25, 0.25, 0.4321]], "relaxed_in": "r²SCAN", "starting_structure": "a calculated one from the Alexandria database"}, "ground_state": {"method": "r²SCAN", "program": "dft", "energy_above_hull_meV_per_atom": 34, "magnetic_order": "none"}, "notes_on_the_results": {"notes": ["The gradients are for atoms at rest. Vzz is the tensor's principal value of largest size, in 10²¹ V/m², and η its asymmetry. None is given as a value, since a gradient at Pt didn't settle.", "The gradient at Pt didn't settle, since its Vzz of about −0.32 changes by 0.15 on a coarser mesh of k-points.", "Vzz at other sites: W −3.84, Cu +0.49.", "At another element's site that isn't called unsure, a coarser mesh of k-points may change the gradient by up to a quarter, or by 0.04 × 10²¹ V/m² where it is small."]}, "run_times": {"this_property": ["r²SCAN single point with electric field gradients (6 atoms, 4,410 k-points, 800 eV cutoff): 39 s on 16 vCPUs (AMD EPYC).", "r²SCAN single point with electric field gradients (6 atoms, 2,048 k-points, 800 eV cutoff): 48 s on 4 vCPUs (AMD EPYC).", "Together these used 14 vCPU-minutes."]}}